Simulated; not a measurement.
{"formula": "SmCr2Si2", "space_group": "I4/mmm", "property": "orbital make-up of the electronic states", "method": {"name": "r²SCAN, with Löwdin's projections of the states", "program": "our DFT code", "known_error": "In our tests on 61 crystals, our DFT code and VASP agreed within 0.05 eV on a centre and 1 point on a share nine times in ten, but another choice of orbitals often changes a share by 10 to 60% of itself, and typically moves a centre by 0.1 eV, or by 0.3 for an early metal's d and 0.7 for a metal's p."}, "notes": ["Our DFT code projects the states on free atoms' orbitals, made orthogonal by Löwdin's method, and our own script averages over energy, so counts and shares are approximate.", "A shell's centre is the mean energy of the middle 80% of its filled states, over all its element's atoms, and its marks are the means around their 10% and 90% points. Its count includes its share of the bonds, so a formally empty shell has one too.", "Energies are from the Fermi level, and states are counted down to −17 eV. A shell may have gaps between its marks, so its centre is a mean and needn't be a level. Weight in a distant band can pull a mark far out, and the centre too.", "Densities of states are of both spins, and are converged to about 5%, except beside narrow peaks and in dips. Those at the Fermi level are averaged over about 0.1 eV, so beside a steep edge they take in its tail.", "The rest of the states lies in shells that aren't named, such as most elements' outer s, or in no orbital, as between the atoms. Most metals' empty p shells aren't projected on, so their neighbours' counts and shares take in part of that weight.", "The d shell of Sm is wide enough to take in part of the neighbours' states, so its weight in the filled states and at the Fermi level can be too high.", "The remaining notes are on the crystal's structure and ground state.", "Sm is calculated as trivalent, with its 4f electrons held in the core, so their moment and levels are left out. Its PAW file is pslibrary's, regenerated with an added f projector that was set by agreement with VASP.", "r²SCAN can give a metal moments that are too large, or that the real one lacks, and can choose the wrong order.", "r²SCAN's large moments on Cr made several metals' volumes over 5% too large in our tests."], "values": {"filled_shells": {"Sm 5d": {"electrons_per_atom": 2.3, "centre_eV": -2.32, "lower_mark_eV": -7.2, "upper_mark_eV": -0.4}, "Cr 3d": {"electrons_per_atom": 5.0, "centre_eV": -1.92, "lower_mark_eV": -3.8, "upper_mark_eV": -0.7}, "Si 3p": {"electrons_per_atom": 3.1, "centre_eV": -2.86, "lower_mark_eV": -5.4, "upper_mark_eV": -0.9}}, "states_at_the_fermi_level_per_eV_per_atom": 0.42, "mean_states_per_eV_per_atom_in_ranges_from_the_fermi_level": {"−1.5 to 0 eV": 0.89, "−0.3 to 0 eV": 0.5, "0 to 0.3 eV": 0.27, "0 to 1.5 eV": 0.4}, "shares_at_the_fermi_level_percent": {"Cr 3d": 51, "Sm 5d": 20, "Si 3p": 20, "the rest": 9}, "states_at_the_fermi_level_per_eV_per_atom_of_its_element": {"Sm 5d": 0.43, "Cr 3d": 0.53, "Si 3p": 0.21}}, "structure": {"cell": {"a": 4.039, "c": 10.737}, "sites": [["Sm", "2a", 0, 0, 0], ["Cr", "4d", 0, 0.5, 0.25], ["Si", "4e", 0, 0, 0.3875]], "relaxed_in": "r²SCAN", "starting_structure": "a calculated one from the Materials Project"}, "ground_state": {"method": "r²SCAN", "program": "our DFT code", "energy_above_hull_meV_per_atom": 0, "magnetic_order_without_4f_moments": "antiferromagnetic"}, "notes_on_the_results": {"notes": ["Within 1.5 eV of the Fermi level the density of states, per eV and atom and averaged over about 0.1 eV, is highest (1.65) at −1.35 eV. It stays above half of that from −1.53 to −0.73 eV, which reaches beyond those 1.5 eV. Within 1.5 eV of the Fermi level it is lowest (0.18) at +0.45 eV."]}, "run_times": {"this_property": ["Our DFT code, r²SCAN single point with density of states (5 atoms, 9×9×9 k-mesh, 17×17×17 k-mesh for the density of states, spin-polarised): 33 s on 16 vCPUs (AMD EPYC)."]}}